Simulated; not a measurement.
{"formula": "Zr2Co3Pt", "space_group": "R-3m", "property": "electric field gradients and quadrupole couplings", "method": {"name": "r²SCAN", "program": "dft", "known_error": "These runs use the DFT code's usual PAW data, as the ground state did."}, "notes": ["The gradients are for atoms at rest. Vzz is the tensor's principal value of largest size. A coupling is the size of eQVzz/h, for the isotope's tabulated quadrupole moment Q (Stone, IAEA, INDC(NDS)-0833, 2021).", "Spin–orbit coupling is left out, which can move the gradients at and beside Pt. In our tests it moved some heavy elements' by next to nothing, and Bi's in Bi₂Se₃ by over half.", "We haven't compared a gradient at Pt with measurement, so the known error doesn't cover it.", "The gradients are those of the magnetic state, whose order, uneven filling of the orbitals or slight distortion can give a site a gradient or an asymmetry that the structure's symmetry forbids. Where it makes a site's atoms differ, the largest is given. An NQR line leaves out the hyperfine field of that order, which would split it.", "The remaining notes are on the crystal's structure and ground state.", "r²SCAN puts the magnetic metals Cr, Fe and Co too low in energy beside many of their compounds, so one that has been made can seem unstable, most of all where that element is among its competing phases.", "r²SCAN can give a metal moments that are too large, or that the real one lacks, and can choose the wrong order."], "caution": "Some of these results are doubtful; see the notes after them.", "values": {"sites": {"Zr": {"Vzz_1e21_V_per_m2": 0.47, "asymmetry": 0.0, "isotope": "91Zr", "quadrupole_coupling_size_MHz": 2.0, "highest_NQR_line_MHz": 0.6}, "Co": {"Vzz_1e21_V_per_m2": 3.36, "asymmetry": 0.68, "isotope": "59Co", "quadrupole_coupling_size_MHz": 34.2, "highest_NQR_line_MHz": 6.97}, "Pt": {"Vzz_1e21_V_per_m2": -21.5, "asymmetry": 0.0, "Vzz_axis": "along c"}}}, "structure": {"cell": {"a": 4.856, "c": 13.283}, "sites": [["Zr", "6c", 0, 0, 0.3871], ["Co", "9d", 0.5, 0, 0.5], ["Pt", "3a", 0, 0, 0]], "relaxed_in": "r²SCAN", "starting_structure": "a calculated one from the Alexandria database"}, "ground_state": {"method": "r²SCAN", "program": "dft", "energy_above_hull_meV_per_atom": 83, "magnetic_order": "ferromagnetic"}, "notes_on_the_results": {"notes": ["By Löwdin's projections in the DFT code, Pt's d orbitals hold 8.92 electrons, and dxy + dx²−y² − (dxz + dyz)/2 − dz² is +0.01, with z along the axis of Vzz. These counts move charge from anions to cations, so they compare only between sites with like neighbours, and to about 0.03 electron. A positive imbalance makes Vzz more positive, but uneven p orbitals, which aren't counted, often outweigh it.", "The gradient at Pt is what is left of large parts that cancel.", "At Zr and Co, a coarser mesh of k-points may change the gradient by up to a quarter, or by 0.04 × 10²¹ V/m² where it is small."]}, "run_times": {"this_property": ["r²SCAN single point with electric field gradients (6 atoms, 17×17×17 k-mesh, spin-polarised): 1.9 min on 16 vCPUs (Intel Xeon).", "r²SCAN single point with electric field gradients on a coarser k-mesh as a check (6 atoms, 13×13×13 k-mesh, spin-polarised): 3.6 min on 4 vCPUs (Intel Xeon).", "r²SCAN single point (6 atoms, 1,024 k-points, spin-polarised): 97 s on 4 vCPUs (Intel Xeon).", "Together these used 52 vCPU-minutes."]}}